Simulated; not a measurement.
{"formula": "GeSe", "space_group": "Fm-3m", "property": "surface energy and work function", "of": {"face": "(3 1 1)", "termination": "half a plane of Se, with Ge at 0.85 Å beneath it as cut"}, "method": {"name": "r²SCAN on a slab", "program": "dft", "known_error": "In our r²SCAN tests, work functions were 0.2 eV too low on average and up to 0.7 (37 faces of 16 crystals), and five elements' mean surface energies within 21% of measurement; compounds' are untested."}, "notes": ["The surface stress is rough: in our test on one face of a metal, it went from 0.8 to 1.9 N/m with the mesh and the thickness.", "The cut leaves half of one plane on each side, and a face that ends in a whole plane can have very different values.", "The cut breaks 19.1 Ge–Se (2.81 Å) bonds per nm², for the two new faces together.", "The slab is bare and stoichiometric. A learned potential (PET-OMat) chose its cut and starting positions, from which r²SCAN relaxed it, with its middle held. A reconstruction may have been missed, and no other thickness was tried.", "The remaining notes are on the crystal's structure and ground state.", "A real form can lie above another if it is made at high pressure or temperature. DFT can also misrank two forms, as r²SCAN puts rutile above anatase, and hcp Co above bcc."], "caution": "Some of these results are doubtful; see the notes after them.", "values": {"surface_energy_J_per_m2": null, "work_function_eV": null, "tensile_surface_stress_averaged_over_directions_N_per_m": -0.4, "outer_atoms_move_out_from_slab_middle_A": {"Se": -0.12}}, "structure": {"cell": {"a": 5.619}, "sites": [["Ge", "4a", 0, 0, 0], ["Se", "4b", 0.5, 0.5, 0.5]], "relaxed_in": "r²SCAN", "starting_structure": "a calculated one from the Materials Project", "slab": {"atoms": 36, "thickness_A": 15.2, "surface_cell": {"a": 6.88, "b": 7.95, "gamma": 73.2}}}, "ground_state": {"method": "r²SCAN", "program": "dft", "energy_above_hull_meV_per_atom": 100, "magnetic_order": "none"}, "notes_on_the_results": {"notes": ["Relaxed in a learned potential, the crystal would itself distort in this face's cell. That may have lowered the surface energy by up to 0.04 J/m², so it isn't given as a value. The slab's free planes may have distorted too, so its other values are less sure.", "The crystal has next to no gap, but the slab has one of 0.31 eV, and its Fermi level is taken at the middle of that. So its levels are unreliable, and aren't given as values.", "The atoms of so soft a crystal can stay where the learned potential left them, with forces under the limit, so the outer atoms' moves are unsure.", "Another cut of this face, which the learned potential puts about as low or lower, wasn't calculated to the end or failed a check.", "The remaining notes are on the crystal's structure and ground state.", "Another structure of this formula, one from Alexandria in space group R-3m, whose strongest bonds, judged by their lengths, form layers, lies 97 meV per atom below the crystal.", "The ground state's bands, in r²SCAN, touch or overlap only slightly, and that functional can close a real gap."]}, "run_times": {"this_property": ["The learned potential PET-OMat, first guess at the structure, which DFT may not use (2 atoms): 9 s on 4 vCPUs (AMD EPYC).", "The learned potential PET-OMat, screening and relaxations of candidate slabs, 3 runs (at most 128 atoms): from 24 s (1 face) to 48 s (7 faces) on 16 vCPUs, summing to 1.8 min.", "r²SCAN relaxation in a fixed cell, 4 runs (cell with vacuum): from 14 s (12 atoms, 100 k-points, 4 steps) to 78 s (36 atoms, 30 k-points, 7 steps) on 16 vCPUs (AMD EPYC), summing to 3.2 min.", "r²SCAN single point, 3 runs: from 20 s (2 atoms, 4,704 k-points) to 47 s (4 atoms, 2,240 k-points) on 4 vCPUs (AMD EPYC), summing to 90 s.", "r²SCAN single point, 4 runs: from 26 s (20 atoms, 112 k-points, cell with vacuum) to 94 s (36 atoms, 56 k-points, cell with vacuum) on 16 vCPUs, summing to 3.9 min.", "r²SCAN single point with band energies, 4 runs (cell with vacuum): from 22 s (12 atoms, 196 k-points, bands at 23 k-points) to 82 s (36 atoms, 56 k-points, bands at 20 k-points) on 16 vCPUs, summing to 3.4 min.", "Together these used 3.4 vCPU-hours.", "These runs were for 4 cuts of its faces together."]}}